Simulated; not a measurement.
{"formula": "TiFeRh4Zn2", "space_group": "P4/mmm", "property": "Bader charges", "method": {"name": "r²SCAN, with Bader's analysis of the density", "program": "our DFT code", "known_error": "In our tests on over 100 crystals, our DFT code's and VASP's mean charges of an element differed by 0.01 e in the median, and by about 0.3 e at most, in perchlorates, where our DFT code's match a calculation with all the electrons."}, "notes": ["A Bader charge is not an oxidation state: in a salt it's usually smaller, and in an alloy it also counts how the atoms share the space.", "Our own script averages the atoms' charges, and gives any maximum of the density on a bond between two like atoms of a non-metal or metalloid to those atoms.", "Electrons between the atoms, as in an electride, count as an atom's unless the density has a maximum there.", "The remaining notes are on the crystal's structure and ground state.", "r²SCAN can give a metal moments that are too large, or that the real one lacks, and can choose the wrong order."], "values": {"mean_charges_e": {"Ti": 1.55, "Fe": 0.72, "Rh": -0.74, "Zn": 0.35}, "mean_basin_volumes_Å3": {"Ti": 8.9, "Fe": 10.3, "Rh": 16.9, "Zn": 10.8}}, "structure": {"cell": {"a": 4.243, "c": 6.012}, "sites": [["Ti", "1a", 0, 0, 0], ["Fe", "1d", 0.5, 0.5, 0.5], ["Rh", "4i", 0, 0.5, 0.253], ["Zn", "1b", 0, 0, 0.5], ["Zn", "1c", 0.5, 0.5, 0]], "relaxed_in": "r²SCAN", "starting_structure": "a calculated one from the Open Quantum Materials Database"}, "ground_state": {"method": "r²SCAN", "program": "our DFT code", "energy_above_hull_meV_per_atom": 0, "magnetic_order": "ferromagnetic"}, "run_times": {"this_property": ["Our DFT code, r²SCAN single point with Bader charges (8 atoms, 810 k-points, spin-polarised): 63 s on 4 vCPUs (AMD EPYC)."]}}